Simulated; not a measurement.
{"formula": "CoIn2", "space_group": "P-1", "property": "surface energy and work function", "of": {"face": "(0 0 1)", "termination": "In, with CoIn2 at 0.78 Å beneath it as cut"}, "method": {"name": "r²SCAN on a slab", "program": "dft", "known_error": "In our r²SCAN tests on four faces of Fe and Ni, work functions were 0.25 to 1.0 eV too low, and Fe's mean surface energy matched measurement; other magnets' are untested."}, "notes": ["The slab was started in the crystal's magnetic order, and no other was tried at the face.", "The surface stress is rough: in our test on one face of a metal, it went from 0.8 to 1.9 N/m with the mesh and the thickness.", "The moments are sizes, for each element's outermost atoms, however deep those lie. Each is within a sphere whose radius is about 0.4 of its atom's shortest bond, so a change in that bond at the face changes the value by that alone.", "The cut breaks 30.6 In–In (3.01 to 3.52 Å), 16.3 Co–In (2.67 to 2.78 Å) and 2.0 Co–Co (2.38 Å) bonds per nm², for the two new faces together.", "The slab is bare and stoichiometric. A learned potential (PET-OMat) chose its cut and starting positions, from which r²SCAN relaxed it. A reconstruction may have been missed, and no other thickness was tried.", "The remaining notes are on the crystal's structure and ground state.", "r²SCAN puts the magnetic metals Cr, Fe and Co too low in energy beside many of their compounds, so one that has been made can seem unstable, most of all where that element is among its competing phases.", "r²SCAN can give a metal moments that are too large, or that the real one lacks, and can choose the wrong order."], "caution": "The crystal's structure or ground state is in some doubt; see the notes after the results.", "structure": {"cell": {"a": 5.32, "b": 9.301, "c": 9.382, "alpha": 104.52, "beta": 90.07, "gamma": 97.79}, "sites": [["Co", "2i", 0.0161, 0.494, 0.2493], ["Co", "2i", 0.1107, 0.0051, 0.3909], ["Co", "2i", 0.3891, 0.9943, 0.109], ["Co", "2i", 0.48, 0.504, 0.2507], ["In", "2i", 0.1303, 0.0767, 0.8908], ["In", "2i", 0.1866, 0.2565, 0.6076], ["In", "2i", 0.1952, 0.2417, 0.2706], ["In", "2i", 0.2306, 0.4195, 0.976], ["In", "2i", 0.2687, 0.5802, 0.5237], ["In", "2i", 0.302, 0.7569, 0.2297], ["In", "2i", 0.3165, 0.7435, 0.8919], ["In", "2i", 0.3699, 0.9257, 0.6104]], "relaxed_in": "r²SCAN", "starting_structure": "a measured one from the Crystallography Open Database", "slab": {"atoms": 48, "thickness_A": 18.2, "surface_cell": {"a": 5.32, "b": 9.3, "gamma": 97.8}}}, "values": {"surface_energy_J_per_m2": 0.79, "work_function_eV": 3.98, "tensile_surface_stress_averaged_over_directions_N_per_m": 0.5, "outer_atoms_move_out_from_slab_middle_A": {"In": -0.13}, "moment_within_spheres_of_topmost_atoms_μB": {"Co": 1.37}, "their_moment_within_spheres_in_the_crystal_μB": {"Co": 1.35}}, "ground_state": {"method": "r²SCAN", "program": "dft", "energy_above_hull_meV_per_atom": 54, "magnetic_order": "ferrimagnetic", "kind_of_order_is_decided_in_this_method": false}, "notes_on_the_results": {"notes": ["The remaining notes are on the crystal's structure and ground state.", "The crystal's relaxation began in space group Fddd with 12 atoms in the primitive cell, and didn't keep that symmetry.", "The magnetic order is undecided, since the lowest states are too close to rank with confidence."]}, "run_times": {"this_property": ["The learned potential PET-OMat, first guess at the structure, which DFT may not use (24 atoms): 7 s on 4 vCPUs (AMD EPYC).", "The learned potential PET-OMat, screening and relaxations of candidate slabs, 3 runs (at most 96 atoms): from 1.8 min (1 face) to 6.2 min (15 faces) on 16 vCPUs (AMD EPYC), summing to 11 min.", "r²SCAN relaxation in a fixed cell, 4 runs (spin-polarised, cell with vacuum): from 99 min (48 atoms, 28 k-points, 6 steps) to 11 h (72 atoms, 16 k-points, 11 steps) on 16 vCPUs (AMD EPYC), summing to 22 h.", "r²SCAN relaxation in a fixed cell (48 atoms, 28 k-points, spin-polarised, cell with vacuum, 7 steps): 4.6 h on 32 vCPUs (Intel Xeon).", "r²SCAN single point, 7 runs (spin-polarised): from 13 min (24 atoms, 480 k-points) to 43 min (48 atoms, 66 k-points, cell with vacuum) on 32 vCPUs (AMD EPYC), summing to 3.0 h.", "r²SCAN relaxation in a fixed cell, with its SCF unconverged (48 atoms, 28 k-points, spin-polarised, cell with vacuum): 25 min on 16 vCPUs (AMD EPYC).", "r²SCAN single point, with its SCF unconverged, 2 runs (48 atoms, 66 k-points, spin-polarised, cell with vacuum): 68 min to 2.0 h each on 32 vCPUs (AMD EPYC).", "r²SCAN single point, out of memory (48 atoms, 66 k-points, spin-polarised, cell with vacuum): 4 s on 32 vCPUs (AMD EPYC).", "Together these used 697 vCPU-hours.", "These runs were for 5 cuts of its faces together."]}}